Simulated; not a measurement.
{"formula": "BaMgO2", "space_group": "Cmcm", "property": "point defect", "of": {"defect": "interstitial H"}, "method": {"name": "r²SCAN supercell at one k-point, searched from several starting structures in PBEsol, relaxed in VASP, given its energies by single points in our DFT code, corrected for its size, and set against HSE06's band edges", "program": "VASP 6.6.1 for the supercells' structures, with our DFT code for their energies, our DFT code for the band edges and the permittivity, and pydefect 0.10.1 for the correction", "known_error": "Hydrogen's levels were 0.07 eV from measured ones on average in eight semiconductors, though in wide gaps it came out deep where a shallow state is also seen; formation energies were 0.5 eV off for Schottky and Frenkel pairs, nearly all in halides, and a like calculation of neutral oxygen vacancies was 0.8 eV off. All those tests but the oxygen vacancies' had VASP's energies for the supercells, and not our DFT code's. The cells weren't relaxed again in our DFT code, which would usually change the energies only slightly."}, "notes": ["Charges from +1 to −1 were calculated, in a supercell of 48 atoms whose images lie 10.0 Å apart. There, at one mean-value k-point, away from Γ, VASP relaxed eleven defect structures with PBEsol, and then, with r²SCAN, the best at each charge that the defect held. A relaxation stops, often at its first step in the second functional, once it is predicted to gain under 4 meV more in the first or 8 meV in the second, and that gain is counted. One that runs out of steps may have up to 50 meV left. The size correction (after Kumagai and Oba) uses a static permittivity of 13 to 21 by axis.", "Only its likeliest places were calculated, so a lower one may have been missed. Only the nearest neighbours are listed, so longer bonds may be left out. HSE06 often makes so wide a gap too narrow, by a few tenths of an eV or, in the widest, by over 2 eV, so levels may lie further from one edge or both than is given, and one just inside the true gap may be missed. The edges' error also passes into the formation energies of charged states, and of those with a shallow or localised carrier.", "The remaining notes are on the crystal's structure and ground state.", "The gap in r²SCAN is typically 20 to 30% too narrow, by our tests."], "caution": "The crystal's structure or ground state is in some doubt; see the notes after the results.", "structure": {"cell": {"a": 3.484, "b": 12.075, "c": 5.985}, "sites": [["Ba", "4c", 0, 0.3717, 0.25], ["Mg", "4c", 0, 0.1039, 0.25], ["O", "4a", 0, 0, 0], ["O", "4c", 0, 0.6887, 0.25]], "relaxed_in": "r²SCAN", "starting_structure": "a calculated one from the Open Quantum Materials Database"}, "values": {"host_band_gap_eV": 4.68, "stable_charges": [1, -1], "transition_levels": [{"charges": "+1/-1", "above_valence_band_eV": 3.52, "below_conduction_band_eV": 1.16}], "formation_energy_with_fermi_level_at_valence_band_top_eV": {"+1": -1.65, "0": 2.77, "-1": 5.4}, "formation_energy_with_fermi_level_in_mid_gap_eV": 0.69, "growth_for_these_energies": {"favours_the_defect": "most", "chemical_potentials_from_elements_at_0_K_eV": {"H": -0.71}, "in_equilibrium_with": ["H₂ gas at 1000 K and 1 bar"]}}, "ground_state": {"method": "r²SCAN", "program": "our DFT code", "energy_above_hull_meV_per_atom": 72, "magnetic_order": "none"}, "notes_on_the_results": {"notes": ["Aligned by the mean electrostatic potential, HSE06's valence-band top lies 0.77 eV below r²SCAN's, and its conduction-band bottom 0.25 eV above r²SCAN's, whose gap is 3.66 eV with the supercell's settings. Unless it is said below, a deep level stays put while those edges move, so its depth changes by that edge's shift.", "The formation energies and levels are from single points in our DFT code with r²SCAN, at the same k-point, on the structures that VASP relaxed: the perfect cell's and the defect's at charges of +1, 0 and −1. The elements' energies are our DFT code's too, as the chemical potentials are. The structures, the spins and the orbitals that decide which states count are VASP's. So are r²SCAN's own gap and band edges above.", "The level (+1/−1) takes more than one electron at once (negative U), and there the charge 0 lies 0.89 eV higher.", "At a charge of +1, it has 1 O at 1.01 Å. At a charge of −1, it has 1 Mg at 1.81 Å and 3 Ba at 2.43 to 2.49 Å.", "H₂ is taken as no richer than at 1000 K and 1 bar, and all else is at 0 K. Steam and hydrogen's other gaseous compounds are counted only as solids at 0 K, so in a crystal that hydrogen reduces easily the true formation energy is higher. With the Fermi level less than 1.65 eV above the valence-band top its energy is below zero, so it would form until it had pushed the Fermi level back.", "The remaining notes are on the crystal's structure and ground state.", "The crystal's relaxation began in space group Pnma with 16 atoms in the primitive cell, and ended within 0.03 Å of the higher symmetry of space group Cmcm.", "Another structure of this formula, one from the Materials Project in space group P3_121, lies 17 meV per atom below the crystal."]}, "run_times": {"this_property": ["Our DFT code, r²SCAN single point (8 atoms, 80 k-points): 7 s on 4 vCPUs (Intel Xeon).", "Our DFT code, HSE06 single point with band energies (8 atoms, 48 k-points, bands at 1 k-point): 15 s on 16 vCPUs (Intel Xeon).", "Our DFT code, r²SCAN single point with band energies (8 atoms, 162 k-points, bands at 4 k-points): 9 s on 4 vCPUs (Intel Xeon).", "Our DFT code, r²SCAN DFPT Γ-point phonons, permittivity and Born charges with their ground state (8 atoms, 80 k-points, further k-points of its own for the field's response): 12 s on 16 vCPUs (AMD EPYC).", "pydefect, finite-size charge corrections, 12 runs: 1 to 3 s each on 4 vCPUs, summing to 19 s.", "Our DFT code, r²SCAN single point, 4 runs (1 k-point): from 19 s (48 atoms) to 44 s (49 atoms, spin-polarised) on 4 vCPUs (Intel Xeon), summing to 1.8 min.", "Its runs, timed or not, include those on the perfect crystal, and any on an element, but not those behind its hull of competing phases."]}}